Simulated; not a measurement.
{"formula": "Ge", "space_group": "Fd-3m", "property": "point defect", "of": {"defect": "Cr on Ge's site"}, "method": {"name": "r²SCAN supercell at one k-point, searched from several starting structures in PBEsol, corrected for its size, and set against HSE06's band edges, with the energies of the states that are stable or nearly so from a larger supercell of 128 atoms", "program": "VASP 6.6.1, with our DFT code for the band edges and the permittivity, and pydefect 0.10.1 for the correction", "known_error": "Twenty-nine levels of Ti to Cu, nearly all in tetrahedral semiconductors, were 0.2 eV from measured ones on average, but both in gaps of over 3.5 eV were 0.8 too high; formation energies were 0.5 eV off for Schottky and Frenkel pairs, nearly all in halides, and a like calculation of neutral oxygen vacancies was 0.8 eV off; those tests had no larger supercell. This method failed a later check on impurities in Ge, which was that check's only host with a gap under 1 eV. It missed 7 of 21 measured levels, and we allowed at most a fifth. With each missed one put at a band edge, it was off by 24% of the gap on average, and a guess of mid-gap by 23%. That leaves out 9 more, which it hadn't settled or hadn't been run for. This method failed a later check on 3d metals on a host atom's site, though it would have passed without the cases in Ge. It missed 8 of 35 measured levels, and we allowed at most a fifth. With each missed one put at a band edge, it was off by 19% of the gap on average, and a guess of mid-gap by 23%. That leaves out 10 more, which it hadn't been run for. Of the 19 in hosts other than Ge it missed 1, and was off by 10%, against that guess's 24%."}, "caution": "Some of these results are doubtful; see the notes after them.", "structure": {"origin_choice": 2, "cell": {"a": 5.673}, "sites": [["Ge", "8a", 0.125, 0.125, 0.125]], "relaxed_in": "r²SCAN", "starting_structure": "a measured one from the Crystallography Open Database"}, "values": {"host_band_gap_eV": 0.77, "stable_charges": [0, -1], "further_charges_may_be_stable": true, "transition_levels": [{"charges": "0/-1", "above_valence_band_eV": 0.31, "below_conduction_band_eV": 0.46}], "formation_energy_with_fermi_level_at_valence_band_top_eV": {"+1": 2.79, "0": 1.84, "-1": 2.15, "-2": 3.0}, "formation_energy_with_fermi_level_in_mid_gap_eV": 1.77, "growth_for_these_energies": {"favours_the_defect": "most", "chemical_potentials_from_elements_at_0_K_eV": {"Cr": -0.02, "Ge": 0.0}, "in_equilibrium_with": ["elemental Ge", "solid Cr₅Ge₃ from the Materials Project"]}, "unpaired_electrons": {"0": 2, "-1": 3}, "capture_of_a_carrier": {"charge_before": 0, "captures": "electron", "zero_phonon_line_eV": 0.46, "relaxation_energy_eV": 0.16, "mean_phonon_energy_meV": 21, "huang_rhys_factor": 7.7, "classical_barrier_to_nonradiative_capture_eV": 0.13, "emission_peak_if_radiative_eV": 0.29, "emission_width_at_300_K_eV": 0.22}}, "measured": ["Measured on Ge (Fd-3m): defect level above the valence band 0.12 eV (for Cr, 300 K, acceptor).", "Measured on Ge (Fd-3m): defect level above the valence band 0.048 eV (single crystal, for Cr, substitutional, acceptor 0/-, corrected for Poole-Frenkel effect, DLTS)."], "ground_state": {"method": "r²SCAN", "program": "our DFT code", "energy_above_hull_meV_per_atom": 0, "magnetic_order": "none"}, "notes_on_the_results": {"notes": ["Charges from +2 to −2 were calculated, in a supercell of 54 atoms whose images lie 12.0 Å apart. There, at one mean-value k-point, away from Γ, VASP relaxed 28 defect structures with PBEsol, and then, with r²SCAN, the best at each charge that the defect held. A relaxation stops, often at its first step in the second functional, once it is predicted to gain under 4 meV more in the first or 8 meV in the second, and that gain is counted. One that runs out of steps may have up to 50 meV left. The size correction (after Kumagai and Oba) uses a static permittivity of 17.5. Across a direct gap of only 0.37 eV that permittivity may be too large, and so the correction too small.", "Aligned by the mean electrostatic potential, HSE06's valence-band top lies 0.12 eV below r²SCAN's, and its conduction-band bottom 0.24 eV above r²SCAN's, whose gap is 0.41 eV with the supercell's settings. Unless it is said below, a deep level stays put while those edges move, so its depth changes by that edge's shift.", "With r²SCAN, VASP also relaxed the states that are stable or nearly so in a larger supercell, of 128 atoms whose images lie 16.0 Å apart, and corrected them likewise. That changed their energies by −0.02 eV at 0, +0.04 eV at −1 and +0.06 eV at −2. The results include those changes, while the structures, the relaxation that follows a capture and any other state's energy are the first cell's. Counting from the valence-band top, the first cell alone gave (0/−1) at 0.25 eV.", "At a charge of 0, with two unpaired electrons and 78% of the atoms' spin on one Cr, it has 4 Ge at 2.45 Å, where Ge had 4 Ge at 2.46 Å. At a charge of −1, with three unpaired electrons and 84% of the atoms' spin on one Cr, it has 4 Ge at 2.43 Å, where Ge had 4 Ge at 2.46 Å.", "These energies put the crystal 1 meV per atom above its competing phases of other formulas, which is within the functional's error, so it is taken as level with them, which narrows the chemical potentials' range or fixes them.", "At a charge of 0 the defect can capture an electron from the conduction-band bottom, which frees 0.46 eV. The atoms then move, by 2.8 amu^½ Å in mass-weighted distance, and give 0.16 eV to phonons, so the emission peaks at 0.29 eV. By the forces that set off that motion, the phonons' mean energy is 21 meV, and so the Huang–Rhys factor is 7.7. That makes the band 0.14 eV wide at half its height in the cold, and 0.22 eV at 300 K. The two states' parabolas cross 0.13 eV up, which is the classical barrier to capture without light. Any error in HSE06's gap passes into these energies. Stiff modes rule the phonons' mean energy, so the Huang–Rhys factor is a lower bound. This isn't the light of a transition within Cr's own d or f shells, which wasn't calculated. In our tests in GaN, this method's emission peaks were 0.15 to 0.9 eV too low.", "Where Cr has a partly filled d or f shell, its levels are less sure, since r²SCAN misplaces such a shell. At a charge of +2 a state with two unpaired electrons lay lowest in PBEsol, but had some of its charge in a band. So the one that was kept, with four unpaired electrons, may be an excited state, and that charge more stable than it seems. At a charge of +1 a state with three unpaired electrons lay lowest in PBEsol, but had some of its charge in a band. So the one that was kept, with five unpaired electrons, may be an excited state, and that charge more stable than it seems.", "With the Fermi level at the valence-band top, the formation energy is 2.94 eV at a charge of +2. By these runs that charge is never stable, and in a larger cell the defect may not keep it.", "At a charge of +1, where it isn't stable, the last carriers may be the band's own, which only so small a cell holds near the defect. Only the nearest neighbours are listed, so longer bonds may be left out.", "The functionals r²SCAN, HSE06 and DD-RSH-CAM agree that this defect can turn negative (an acceptor level), and that it is stable at a charge of 0 and −1. A level counts here however deep it is, and needn't dope the crystal. Further charges may be stable in each. The one level that can be compared is (0/−1): r²SCAN, HSE06 and DD-RSH-CAM put it 40%, 44% and 46% of the way up their gaps, and differ by 6% of the gap. These results aren't independent: each hybrid starts from r²SCAN's structures and spins and tries no other charge, and r²SCAN takes HSE06's band edges.", "Across a series of dopants on Ge's site in this crystal, r²SCAN, HSE06 and DD-RSH-CAM mostly agree on the trend of the levels that all three give as values. Among 17 dopants, 51 pairs of those levels have the same charges and lie at least 5% of the gap apart in some functional, and all three put 48 of these pairs in the same order. That leaves out any level that one of them doesn't settle, on which they may agree less. On whether a dopant can turn positive, negative, both or neither anywhere in the gap, they agree for 21 of the 24 whose stable charges all three give.", "The remaining notes are on the crystal's structure and ground state.", "In r²SCAN, a gap as narrow as this crystal's is often half the real one, or less."]}, "run_times": {"this_property": ["Our DFT code, r²SCAN single point (2 atoms, 6×6×6 k-mesh): 4 s on 4 vCPUs (Intel Xeon).", "Our DFT code, HSE06 single point with band energies (2 atoms, 7×7×7 k-mesh, bands at 3 k-points): 10 s on 16 vCPUs (AMD EPYC).", "Our DFT code, r²SCAN single point with band energies (2 atoms, 7×7×7 k-mesh, bands at 4 k-points): 5 s on 4 vCPUs (Intel Xeon).", "Our DFT code, r²SCAN DFPT Γ-point phonons, permittivity and Born charges with their ground state (2 atoms, 9×9×9 k-mesh, further k-points of its own for the field's response): 20 s on 4 vCPUs (Intel Xeon).", "pydefect, finite-size charge corrections, 31 runs: 1 to 3 s each on 4 vCPUs (AMD EPYC), summing to 66 s.", "Its runs, timed or not, include those on the perfect crystal, and any on an element, but not those behind its hull of competing phases."]}}